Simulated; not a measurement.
{"formula": "Ba2La2ZnW2O12", "space_group": "R-3", "property": "Raman spectrum", "method": {"name": "harmonic modes at Γ, from force constants, Born charges and Raman tensors by perturbation theory in r²SCAN, with Placzek's formula for a powder's areas at 532 nm and 300 K, off resonance", "program": "The DFT code, with our own scripts for the modes, their symmetries and their areas", "known_error": "In our tests on 40 insulators, half of 110 measured Raman lines were met within 1.4%, and nine in ten within 7%; the line of largest area was the one that is measured strongest in 8 of 10 crystals (whose spectra we took from memory), and no efficiency was set against a measured one."}, "notes": ["Strongest means of largest area. Widths aren't calculated, and a narrow line may stand taller.", "Only a few kinds of bond are examined in naming a mode's motion, so it may also stretch others.", "The values leave out spin–orbit coupling.", "The remaining notes are on the crystal's structure and ground state.", "In a wide-gap oxide of Ti, V, Nb, Ta, Mo or W, the gap in r²SCAN is typically 0 to 15% below the measured edge of absorption, by our tests."], "values": {"lines_allowed_by_symmetry": 18, "strongest_line_cm-1": 837, "strongest_line_percent_of_area": 24, "strongest_line_efficiency_1e-9_per_cm_per_sr": 300, "total_efficiency_1e-9_per_cm_per_sr": 1300, "lines": [{"frequency_cm-1": 81, "symmetry": "Eg", "area_percent_of_strongest": 7, "kinetic_energy_and_motion": "W 38%, La 30%, Ba 17%"}, {"frequency_cm-1": 88, "symmetry": "Ag", "area_percent_of_strongest": 27, "kinetic_energy_and_motion": "Ba 77%"}, {"frequency_cm-1": 103, "symmetry": "Ag", "area_percent_of_strongest": 13, "kinetic_energy_and_motion": "La 68%, Ba 18%"}, {"frequency_cm-1": 104, "symmetry": "Eg", "area_percent_of_strongest": 14, "kinetic_energy_and_motion": "O 58%, Ba 33%"}, {"frequency_cm-1": 144, "symmetry": "Eg", "area_percent_of_strongest": 32, "kinetic_energy_and_motion": "Ba 36%, O 32%, La 28%"}, {"frequency_cm-1": 152, "symmetry": "Ag", "area_percent_of_strongest": 20, "kinetic_energy_and_motion": "W 56%, La 21%, O 18%; shifts WO₆ groups"}, {"frequency_cm-1": 153, "symmetry": "Eg", "area_percent_of_strongest": 22, "kinetic_energy_and_motion": "O 34%, La 33%, W 20%"}, {"frequency_cm-1": 207, "symmetry": "Ag", "area_percent_of_strongest": 12, "kinetic_energy_and_motion": "O 98%; turns WO₆ groups"}, {"frequency_cm-1": 227, "symmetry": "Eg", "area_percent_of_strongest": 17, "kinetic_energy_and_motion": "O 81%, W 16%; bends WO₆ groups"}, {"frequency_cm-1": 299, "symmetry": "Ag", "area_percent_of_strongest": 4, "kinetic_energy_and_motion": "O 99%; bends WO₆ groups"}, {"frequency_cm-1": 321, "symmetry": "Eg", "area_percent_of_strongest": 60, "kinetic_energy_and_motion": "O 87%; bends WO₆ groups"}, {"frequency_cm-1": 404, "symmetry": "Ag", "area_percent_of_strongest": "<1", "kinetic_energy_and_motion": "O 91%; bends WO₆ groups"}, {"frequency_cm-1": 428, "symmetry": "Ag", "area_percent_of_strongest": 18, "kinetic_energy_and_motion": "O 99%; bends WO₆ groups"}, {"frequency_cm-1": 438, "symmetry": "Eg", "area_percent_of_strongest": 37, "kinetic_energy_and_motion": "O 100%; bends WO₆ groups"}, {"frequency_cm-1": 489, "symmetry": "Eg", "area_percent_of_strongest": 19, "kinetic_energy_and_motion": "O 100%; stretches W–O antisymmetrically"}, {"frequency_cm-1": 667, "symmetry": "Eg", "area_percent_of_strongest": 17, "kinetic_energy_and_motion": "O 94%; stretches W–O antisymmetrically"}, {"frequency_cm-1": 698, "symmetry": "Ag", "area_percent_of_strongest": 2, "kinetic_energy_and_motion": "O 94%; stretches W–O antisymmetrically"}, {"frequency_cm-1": 837, "symmetry": "Ag", "area_percent_of_strongest": 100, "kinetic_energy_and_motion": "O 99%; stretches W–O"}], "optical_modes_by_where_symmetry_allows_them": {"Raman": "9Ag + 9Eg", "infrared": "9Au + 9Eu"}, "mean_electronic_permittivity": 4.59}, "structure": {"cell": {"a": 5.698, "c": 27.456}, "sites": [["Ba", "6c", 0, 0, 0.1338], ["La", "6c", 0, 0, 0.293], ["Zn", "3a", 0, 0, 0], ["W", "6c", 0, 0, 0.4185], ["O", "18f", 0.0084, 0.4662, 0.1175], ["O", "18f", 0.0283, 0.4476, 0.2949]], "relaxed_in": "r²SCAN", "starting_structure": "a calculated one from the Open Quantum Materials Database"}, "ground_state": {"method": "r²SCAN", "program": "dft", "energy_above_hull_meV_per_atom": 4, "magnetic_order": "none"}, "notes_on_the_results": {"notes": ["In the vibration at 837 cm⁻¹, with the largest move of an atom taken as 0.1 Å, the first-order changes of length include +0.04 to +0.10 Å for W–O (1.85 to 2.01 Å long, and changing most at 1.85), −0.04 Å for Zn–O (2.11 Å long) and −0.09 to 0.00 Å for Ba–O (2.67 to 3.19 Å long, and changing most at 2.82).", "For the three strongest lines, the sites with at least 15% of the kinetic energy are: O1 (85%) in the Ag line at 837 cm⁻¹; O1 (58%) and O2 (29%) in the Eg line at 321 cm⁻¹; O2 (80%) and O1 (19%) in the Eg line at 438 cm⁻¹. An element's sites are numbered in the structure's order.", "A separate calculation of its harmonic spectrum, by frozen waves, found no imaginary mode at its own wavevectors."]}, "run_times": {"this_property": ["r²SCAN DFPT Γ-point phonons, permittivity and Born charges with their ground state (19 atoms, 32 k-points, further k-points of its own for the field's response): 29 s on 16 vCPUs (AMD EPYC).", "r²SCAN DFPT Raman tensors and χ⁽²⁾ with their ground state (19 atoms, 3×3×3 k-mesh, 4×4×4 k-mesh for the density and further k-points of its own for the field's response): 75 s on 16 vCPUs (AMD EPYC).", "Together these used 28 vCPU-minutes."]}}